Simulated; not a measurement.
{"formula": "UO2(H2AsO4)2·H2O", "space_group": "C2/c", "property": "orbital make-up of the electronic states", "method": {"name": "r²SCAN+rVV10, with Löwdin's projections of the states", "program": "our DFT code", "known_error": "In our tests on 61 crystals, our DFT code and VASP agreed within 0.05 eV on a centre and 1 point on a share nine times in ten, but another choice of orbitals often changes a share by 10 to 60% of itself, and typically moves a centre by 0.1 eV, or by 0.3 for an early metal's d and 0.7 for a metal's p."}, "notes": ["Our DFT code projects the states on free atoms' orbitals, made orthogonal by Löwdin's method, and our own script averages over energy, so counts and shares are approximate.", "A shell's centre is the mean energy of the middle 80% of its filled states, over all its element's atoms, and its marks are the means around their 10% and 90% points. Its count includes its share of the bonds, so a formally empty shell has one too.", "What a shell has below the lowest energy that is counted, as in the 2s bands of N, O and F, is left out, so its count can be short.", "Energies are from the valence-band top, and states are counted down to −12 eV, or −17 for As 4s. A shell may have gaps between its marks, so its centre is a mean and needn't be a level. Weight in a distant band can pull a mark far out, and the centre too.", "In reality the 5f states of U are much changed by spin–orbit coupling and by correlation, which are left out, so their figures are only a rough guide.", "The shares of the highest filled and the lowest empty state are means over any states that are degenerate with them. Those within 0.3 eV can differ, since a flatter band nearby can outweigh that state.", "The rest of the states lies in shells that aren't named, such as most elements' outer s, or in no orbital, as between the atoms. Most metals' empty p shells aren't projected on, so their neighbours' counts and shares take in part of that weight.", "The d shell of U is wide enough to take in part of the neighbours' states, so its weight in the filled states can be too high.", "The remaining notes are on the crystal's structure and ground state.", "Where empty 5f levels set the gap, that in r²SCAN+rVV10 can be far narrower than a hybrid functional's, and we haven't tested it against measurement.", "With spin–orbit coupling a gap in r²SCAN+rVV10 is usually too narrow, so it needn't be nearer the real one than the gap without."], "values": {"filled_shells": {"U 6d": {"electrons_per_atom": 1.7, "centre_eV": -2.97, "lower_mark_eV": -5.3, "upper_mark_eV": -1.7}, "U 5f": {"electrons_per_atom": 2.6, "centre_eV": -1.39, "lower_mark_eV": -3.5, "upper_mark_eV": -0.2}, "H 1s": {"electrons_per_atom": 0.3, "centre_eV": -6.47, "lower_mark_eV": -9.1, "upper_mark_eV": -3.5}, "As 4s": {"electrons_per_atom": 0.6, "centre_eV": -8.9, "lower_mark_eV": -10.6, "upper_mark_eV": -6.1}, "As 4p": {"electrons_per_atom": 1.2, "centre_eV": -4.81, "lower_mark_eV": -6.8, "upper_mark_eV": -2.4}, "O 2p": {"electrons_per_atom": 4.8, "centre_eV": -2.48, "lower_mark_eV": -6.5, "upper_mark_eV": -0.6}}, "shares_within_0.3_eV_of_the_valence_band_top_percent": {"O 2p": 82, "U 5f": 13, "the rest": 4}, "shares_within_0.3_eV_of_the_conduction_band_bottom_percent": {"U 5f": 96, "O 2p": 3, "the rest": 1}, "shares_of_the_highest_filled_state_percent": {"O 2p": 65, "U 5f": 27, "the rest": 8}, "shares_of_the_lowest_empty_state_percent": {"U 5f": 98, "O 2p": 1}}, "structure": {"cell": {"a": 13.091, "b": 8.765, "c": 8.896, "beta": 125.12}, "sites": [["U", "4e", 0, 0.1519, 0.25], ["H", "8f", 0.028, 0.1883, 0.6917], ["H", "8f", 0.0986, 0.399, 0.0815], ["H", "8f", 0.2432, 0.1081, 0.2207], ["As", "8f", 0.1861, 0.4935, 0.94], ["O", "4e", 0, 0.8758, 0.25], ["O", "8f", 0.0541, 0.1546, 0.4853], ["O", "8f", 0.0726, 0.4122, 0.9526], ["O", "8f", 0.1243, 0.364, 0.2859], ["O", "8f", 0.1998, 0.0536, 0.3488], ["O", "8f", 0.2297, 0.3515, 0.8566]], "relaxed_in": "r²SCAN+rVV10", "starting_structure": "a calculated one from the Materials Project"}, "ground_state": {"method": "r²SCAN+rVV10", "program": "our DFT code", "energy_above_hull_meV_per_atom": 0, "magnetic_order": "none"}, "run_times": {"this_property": ["Our DFT code, r²SCAN+rVV10 single point with density of states (40 atoms, 4×4×4 k-mesh, 9×9×9 k-mesh for the density of states): 1.8 min on 16 vCPUs (AMD EPYC)."]}}